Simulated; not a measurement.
{"formula": "Sc3Zn2Ga4", "space_group": "C2/m", "property": "plasma frequency and Fermi velocity", "method": {"name": "r²SCAN", "program": "The DFT code and BoltzTraP2 26.3.1", "known_error": "In our tests on 28 metals, its plasma frequencies missed the measured ones by 13% in the median and were mostly too high, most of all in the magnets Fe and FeSn, at 1.7 and 2.6 times the measured."}, "notes": ["BoltzTraP2 interpolated the bands from 2664 irreducible k-points. The sums over the Fermi surface are at 300 K, without spin–orbit coupling. The plasma frequency is Drude's, unscreened. All electrons are taken to have one mean free path λ, which isn't calculated. Correlations that make electrons heavier are left out."], "structure": {"cell": {"a": 9.903, "b": 4.275, "c": 8.095, "beta": 114.45}, "sites": [["Sc", "2a", 0, 0, 0], ["Sc", "4i", 0.3352, 0, 0.3332], ["Zn", "4i", 0.3855, 0, 0.7176], ["Ga", "4i", 0.058, 0, 0.3885], ["Ga", "4i", 0.2778, 0, 0.9405]], "relaxed_in": "r²SCAN", "starting_structure": "a calculated one from the Alexandria database"}, "values": {"plasma_frequency_eV": 4.41, "rms_fermi_velocity_1e5_m_per_s": 5.24, "resistivity_times_mean_free_path_1e-16_ohm_m2": 14.3, "lowest_plasma_frequency_eV": 4.06, "highest_plasma_frequency_eV": 4.86, "resistivity_times_mean_free_path_along_best_axis_1e-16_ohm_m2": 12.3, "resistivity_times_mean_free_path_along_worst_axis_1e-16_ohm_m2": 16.4}, "ground_state": {"method": "r²SCAN", "program": "dft", "energy_above_hull_meV_per_atom": 19, "magnetic_order": "none"}, "notes_on_the_results": {"notes": ["The plasma frequency is 4.86 eV normal to the bc plane, 4.29 along b and 4.06 along c, with a root mean square of 4.41. On their own k-mesh, these sums have 0.47 states per eV and atom at the Fermi level.", "The resistivity times λ is 12.3 × 10⁻¹⁶ Ω m² at 5° from the normal to the bc plane, 14.7 along b and 16.4 at 5° from c, with a harmonic mean of 14.3."]}, "run_times": {"this_property": ["r²SCAN single point with band energies, 7 runs (9 atoms, 288 k-points): from 9 s (bands at 128 k-points) to 47 s (bands at 2,664 k-points) on 16 vCPUs (AMD EPYC), summing to 2.3 min.", "BoltzTraP2, band interpolation and Boltzmann transport, 4 runs (9 atoms): from 5 s (6 bands, 128 irreducible k-points) to 35 s (7 bands, 2,664 irreducible k-points) on 4 vCPUs (AMD EPYC), summing to 56 s.", "Together these used 40 vCPU-minutes."]}}